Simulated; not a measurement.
{"formula": "YRuAl", "space_group": "Pnma", "property": "electric field gradients and quadrupole couplings", "method": {"name": "r²SCAN", "program": "dft", "known_error": "In our tests on 74 crystals, 83 quadrupole couplings of various elements lay typically 10% from the measured ones, and within 25% four times in five, though small ones can be far off."}, "notes": ["The gradients are for atoms at rest. Vzz is the tensor's principal value of largest size. A coupling is the size of eQVzz/h, for the isotope's tabulated quadrupole moment Q (Stone, IAEA, INDC(NDS)-0833, 2021). A site's number counts its element's sites in the structure's order."], "caution": "Some of these results are doubtful; see the notes after them.", "values": {"sites": {"Y1": {"Vzz_1e21_V_per_m2": -2.88, "asymmetry": 0.12}, "Y2": {"Vzz_1e21_V_per_m2": 3.09, "asymmetry": 0.28}, "Ru1": {"Vzz_1e21_V_per_m2": 6.48, "asymmetry": 0.94, "isotope": "101Ru", "quadrupole_coupling_size_MHz": 72.1, "highest_NQR_line_MHz": 19.2}, "Ru2": {"Vzz_1e21_V_per_m2": 6.02, "asymmetry": 0.24, "isotope": "101Ru", "quadrupole_coupling_size_MHz": 66.9, "highest_NQR_line_MHz": 19.9}, "Al1": {"Vzz_1e21_V_per_m2": -1.14, "asymmetry": 0.32, "Vzz_axis": "at 52° to its shortest bond (to Ru)", "isotope": "27Al", "quadrupole_coupling_size_MHz": 4.05, "highest_NQR_line_MHz": 1.19}, "Al2": {"Vzz_1e21_V_per_m2": -0.77, "asymmetry": 0.94, "Vzz_axis": "at 52° to its shortest bond (to Ru)", "isotope": "27Al", "quadrupole_coupling_size_MHz": 2.72, "highest_NQR_line_MHz": 0.728}}}, "structure": {"cell": {"a": 6.948, "b": 4.086, "c": 15.929}, "sites": [["Y", "4c", 0.0329, 0.25, 0.2192], ["Y", "4c", 0.1572, 0.25, 0.4369], ["Ru", "4c", 0.2304, 0.25, 0.0634], ["Ru", "4c", 0.2588, 0.25, 0.8128], ["Al", "4c", -0.0003, 0.25, 0.9337], ["Al", "4c", 0.1402, 0.25, 0.6503]], "relaxed_in": "r²SCAN", "starting_structure": "a guess, made by putting other elements into another crystal's structure, and relaxing or resizing it with learned potentials"}, "ground_state": {"method": "r²SCAN", "program": "dft", "energy_above_hull_meV_per_atom": 18, "magnetic_order": "none"}, "notes_on_the_results": {"notes": ["By Löwdin's projections, Al1's p orbital along the axis of Vzz holds 0.77 electrons, and the two across it 0.70 each on average; Al2's p orbital along the axis of Vzz holds 0.76 electrons, and the two across it 0.73 each on average. These counts move charge from anions to cations, so they compare only between sites with like neighbours, and to about 0.03 electron. In our tests an imbalance of under 0.2 electron followed the gradient poorly.", "At Y1, Y2, Ru1 and Ru2, a coarser mesh of k-points may change the gradient by up to a quarter, or by 0.04 × 10²¹ V/m² where it is small.", "Where the asymmetry is near 1, Vzz's sign and axis say little.", "The remaining notes are on the crystal's structure and ground state.", "Another structure of this formula, one from OQMD in space group Pnma too but with its atoms arranged differently, lies 9 meV per atom below the crystal."]}, "run_times": {"this_property": ["r²SCAN single point with electric field gradients, 2 runs (24 atoms): 32 s (420 k-points) and 39 s (216 k-points) on 16 vCPUs (Intel Xeon).", "r²SCAN single point (24 atoms, 216 k-points): 44 s on 16 vCPUs (Intel Xeon).", "Together these used 31 vCPU-minutes."]}}